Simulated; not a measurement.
{"series": "Selective deposition: a layer of AcOH [acetic acid] on each surface", "what_changes": "the surface", "about": "These values are gathered from the members' own records, and the series may have further members that aren't given here. A pair of members is compared in the methods that have both. The methods disagree on it if two put it in opposite orders, each by more than any stated margin, and it's otherwise too close to tell if one is within that margin. Signs are counted likewise. A percentage is null where the mean size is within the margin. Agreement between methods doesn't show that they're right.", "quantities": [{"quantity": "the energy of adding the first molecule, in eV", "methods_and_checks": [{"for": ["Cu₂O(100) with 5.6 bridging OH per nm² (a model of copper's native oxide)", "Si(100)-(2×1), with one H on each dimer atom", "amorphous Al₂O₃ with 7.2 OH per nm²", "amorphous HfO₂ with 6.7 OH per nm²", "amorphous MoO₃ with 4.1 OH per nm² (a model of molybdenum's native oxide)", "amorphous SiO₂ with 4.1 OH per nm²", "amorphous Si₃N₄ with 4.3 NH₂ and 4.3 NH per nm²", "amorphous Ta₂O₅ with 4.7 OH per nm²", "amorphous TiO₂ with 4.1 OH per nm²", "amorphous WO₃ with 4.1 OH per nm² (a model of tungsten's native oxide)", "hydroxylated monoclinic ZrO₂(-111), with 4.5 bridging OH per nm²", "methylated amorphous SiO₂ (a model of SiOCH), with 2.8 Si–CH₃ and 1.4 OH per nm²", "wurtzite CoO(0001) with 5.7 bridging OH per nm² (a model of cobalt's native oxide)"], "about": "Plane-wave PAW DFT on slabs in the DFT code, with no zero-point terms. Learned potentials proposed the packings, r²SCAN+rVV10 relaxed them, and any other method is a single point on those. Each energy is that of its own equation, and the full layer is by our own criterion. A lower packing may exist. This method's transition states missed our check against measurements: r²SCAN+rVV10 put 18 of 19, mostly of small molecules on silicon and metals, lower against the gas than experiments do, and was off by 0.38 eV on average (76% of their mean size, or 3.7 decades in a rate at 250 °C), and rev-vdW-DF2 by 0.30 eV (59%). A second check judged r²SCAN+rVV10's mean errors by pass marks that we fixed beforehand. Its measurements are mostly of small molecules, and its desorptions mostly of weakly bound ones, near 200 K. The 55 free-energy barriers to desorption from metals were 22% off, mostly too high, which passes, but is no better than guessing one value for all (rev-vdW-DF2 was 30% off, mostly too low, and misses). Without Au and Ag r²SCAN+rVV10's error is 32%, which would miss. The 31 on bare oxides and graphite were 18% off, which passes (rev-vdW-DF2 was 29% off, and misses). The 20 prefactors of desorption were 1.5 decades off, mostly too high, which only just passes, but is no better than guessing one value for all. The 16 free-energy barriers to a first reaction on metals were 26% off, mostly too low, which misses (rev-vdW-DF2 was 26% off, mostly too low, and misses). The 14 free-energy barriers to a layer's decomposition on metals were 51% off, mostly too high, which misses, and is no better than guessing one value for all (rev-vdW-DF2 was 50% off, and misses). The worst was four times too high, in a perfect layer that left its fragments no free site, and 3 more layers gave no value. The 10 chances that a precursor reacts at a collision were 4.2 decades off, too high in 8, which misses, and is no better than guessing one value for all (rev-vdW-DF2 was 4.0 decades off, too high in 8, and misses). About half of those references are our estimates from the dose that saturates a face, whereas the calculation is for its best site. The 12 chances that H₂ or CH₄ reacts at a collision with a metal were 1.6 decades off, too high in 12, which passes (rev-vdW-DF2 was 1.0 decades off, too high in 10, and passes). The 43 full layers' densities were 27% off, which misses. On metals the outcome was right for 42 of 43 molecules that react on heating, and 18 of 27 that leave whole, which misses. Another 5 of its slowest cases hadn't ended. No rate was checked for a precursor of Mo, Ru or Hf, on a native oxide, or for any precursor on a layer. These are calculated steps on ideal slabs, and no forecast of whether or where a film grows, even where the methods agree. A rule that we built on such steps called 22 of 50 published cases of selective deposition rightly (44%), where always saying “no selectivity” gets 25."}, {"for": ["a disordered RuO₂ layer on Ru(0001), with 3.8 OH per nm² (a model of ruthenium's native oxide)", "bare C54-TiSi₂(001)", "bare Cu(111)", "bare Mo(110)", "bare Pt(111)", "bare Ru(0001)", "bare TiN(100)", "bare W(110)", "bare cubic TaN(100), distorted"], "about": "Plane-wave PAW DFT on slabs in the DFT code, with no zero-point terms. Learned potentials proposed the packings, r²SCAN+rVV10 relaxed them, and any other method is a single point on those. Each energy is that of its own equation, and the full layer is by our own criterion. A lower packing may exist. This method's transition states missed our check against measurements: r²SCAN+rVV10 put 18 of 19, mostly of small molecules on silicon and metals, lower against the gas than experiments do, and was off by 0.38 eV on average (76% of their mean size, or 3.7 decades in a rate at 250 °C), and rev-vdW-DF2 by 0.30 eV (59%). A second check judged r²SCAN+rVV10's mean errors by pass marks that we fixed beforehand. Its measurements are mostly of small molecules, and its desorptions mostly of weakly bound ones, near 200 K. The 55 free-energy barriers to desorption from metals were 22% off, mostly too high, which passes, but is no better than guessing one value for all (rev-vdW-DF2 was 30% off, mostly too low, and misses). Without Au and Ag r²SCAN+rVV10's error is 32%, which would miss. The 31 on bare oxides and graphite were 18% off, which passes (rev-vdW-DF2 was 29% off, and misses). The 20 prefactors of desorption were 1.5 decades off, mostly too high, which only just passes, but is no better than guessing one value for all. The 16 free-energy barriers to a first reaction on metals were 26% off, mostly too low, which misses (rev-vdW-DF2 was 26% off, mostly too low, and misses). The 14 free-energy barriers to a layer's decomposition on metals were 51% off, mostly too high, which misses, and is no better than guessing one value for all (rev-vdW-DF2 was 50% off, and misses). The worst was four times too high, in a perfect layer that left its fragments no free site, and 3 more layers gave no value. The 10 chances that a precursor reacts at a collision were 4.2 decades off, too high in 8, which misses, and is no better than guessing one value for all (rev-vdW-DF2 was 4.0 decades off, too high in 8, and misses). About half of those references are our estimates from the dose that saturates a face, whereas the calculation is for its best site. The 12 chances that H₂ or CH₄ reacts at a collision with a metal were 1.6 decades off, too high in 12, which passes (rev-vdW-DF2 was 1.0 decades off, too high in 10, and passes). The 43 full layers' densities were 27% off, which misses. On metals the outcome was right for 42 of 43 molecules that react on heating, and 18 of 27 that leave whole, which misses. Another 5 of its slowest cases hadn't ended. No rate was checked for a precursor of Mo, Ru or Hf, on a native oxide, or for any precursor on a layer. The agreement is also counted without RPBE, for lack of a dispersion term. These are calculated steps on ideal slabs, and no forecast of whether or where a film grows, even where the methods agree. A rule that we built on such steps called 22 of 50 published cases of selective deposition rightly (44%), where always saying “no selectivity” gets 25."}, {"for": ["bare Co(0001)"], "about": "Plane-wave PAW DFT on slabs in the DFT code, with no zero-point terms. Learned potentials proposed the packings, r²SCAN+rVV10 relaxed them, and any other method is a single point on those. Each energy is that of its own equation, and the full layer is by our own criterion. A lower packing may exist. This method's transition states missed our check against measurements: r²SCAN+rVV10 put 18 of 19, mostly of small molecules on silicon and metals, lower against the gas than experiments do, and was off by 0.38 eV on average (76% of their mean size, or 3.7 decades in a rate at 250 °C), and rev-vdW-DF2 by 0.30 eV (59%). A second check judged r²SCAN+rVV10's mean errors by pass marks that we fixed beforehand. Its measurements are mostly of small molecules, and its desorptions mostly of weakly bound ones, near 200 K. The 55 free-energy barriers to desorption from metals were 22% off, mostly too high, which passes, but is no better than guessing one value for all (rev-vdW-DF2 was 30% off, mostly too low, and misses). Without Au and Ag r²SCAN+rVV10's error is 32%, which would miss. The 31 on bare oxides and graphite were 18% off, which passes (rev-vdW-DF2 was 29% off, and misses). The 20 prefactors of desorption were 1.5 decades off, mostly too high, which only just passes, but is no better than guessing one value for all. The 16 free-energy barriers to a first reaction on metals were 26% off, mostly too low, which misses (rev-vdW-DF2 was 26% off, mostly too low, and misses). The 14 free-energy barriers to a layer's decomposition on metals were 51% off, mostly too high, which misses, and is no better than guessing one value for all (rev-vdW-DF2 was 50% off, and misses). The worst was four times too high, in a perfect layer that left its fragments no free site, and 3 more layers gave no value. The 10 chances that a precursor reacts at a collision were 4.2 decades off, too high in 8, which misses, and is no better than guessing one value for all (rev-vdW-DF2 was 4.0 decades off, too high in 8, and misses). About half of those references are our estimates from the dose that saturates a face, whereas the calculation is for its best site. The 12 chances that H₂ or CH₄ reacts at a collision with a metal were 1.6 decades off, too high in 12, which passes (rev-vdW-DF2 was 1.0 decades off, too high in 10, and passes). The 43 full layers' densities were 27% off, which misses. On metals the outcome was right for 42 of 43 molecules that react on heating, and 18 of 27 that leave whole, which misses. Another 5 of its slowest cases hadn't ended. No rate was checked for a precursor of Mo, Ru or Hf, on a native oxide, or for any precursor on a layer. These are calculated steps on ideal slabs, and no forecast of whether or where a film grows, even where the methods agree. A rule that we built on such steps called 22 of 50 published cases of selective deposition rightly (44%), where always saying “no selectivity” gets 25."}], "members": [{"member": "Cu₂O(100) with 5.6 bridging OH per nm² (a model of copper's native oxide)", "note": "AcOH + OH* → C₂H₃O₂* + H₂O, up to 5.6 per nm².", "r²SCAN+rVV10": -0.24, "rev-vdW-DF2": -0.17, "optB88-vdW": -0.24, "HSE06-D3(BJ)": -0.31}, {"member": "Si(100)-(2×1), with one H on each dimer atom", "note": "AcOH + H* → C₂H₃O₂* + H₂, up to 6.8 per nm². Its own record lists a doubt. Our H-terminated Si(100) is taken to keep all its H, but a dimer's loss of H₂ costs only 2.2 eV on average in r²SCAN+rVV10. So a hot face has some bare dimers, whose reactions are left out, and can outweigh those that are given.", "r²SCAN+rVV10": -0.71, "rev-vdW-DF2": -0.71, "optB88-vdW": -0.83, "HSE06-D3(BJ)": -0.61, "ωB97M-V": -0.74}, {"member": "a disordered RuO₂ layer on Ru(0001), with 3.8 OH per nm² (a model of ruthenium's native oxide)", "note": "AcOH + OH* → C₂H₃O₂* + H₂O, up to 3.8 per nm². Its own record lists a doubt.", "r²SCAN+rVV10": -1.12, "rev-vdW-DF2": -1.0, "optB88-vdW": -1.07, "RPBE": -0.58}, {"member": "amorphous Al₂O₃ with 7.2 OH per nm²", "note": "AcOH + OH* → C₂H₃O₂* + H₂O, up to 5.4 per nm². Its own record lists a doubt.", "r²SCAN+rVV10": -0.81, "rev-vdW-DF2": -0.65, "optB88-vdW": -0.74, "HSE06-D3(BJ)": -0.77, "ωB97M-V": -0.88}, {"member": "amorphous MoO₃ with 4.1 OH per nm² (a model of molybdenum's native oxide)", "note": "AcOH + OH* → C₂H₃O₂* + H₂O, up to 4.1 per nm². Its own record lists a doubt.", "r²SCAN+rVV10": -0.12, "rev-vdW-DF2": -0.09, "optB88-vdW": -0.16, "HSE06-D3(BJ)": -0.12, "ωB97M-V": -0.06}, {"member": "amorphous SiO₂ with 4.1 OH per nm²", "note": "AcOH + OH* → C₂H₃O₂* + H₂O, up to 3.4 per nm².", "r²SCAN+rVV10": -0.14, "rev-vdW-DF2": -0.14, "optB88-vdW": -0.2, "HSE06-D3(BJ)": -0.17, "ωB97M-V": -0.16}, {"member": "amorphous Si₃N₄ with 4.3 NH₂ and 4.3 NH per nm²", "note": "AcOH + NH₂* → C₂H₃O₂* + NH₃, up to 4.3 per nm².", "r²SCAN+rVV10": -0.74, "rev-vdW-DF2": -0.68, "optB88-vdW": -0.79, "HSE06-D3(BJ)": -0.7, "ωB97M-V": -0.77}, {"member": "amorphous Ta₂O₅ with 4.7 OH per nm²", "note": "AcOH + OH* → C₂H₃O₂* + H₂O, up to 3.9 per nm².", "r²SCAN+rVV10": -0.51, "rev-vdW-DF2": -0.48, "optB88-vdW": -0.57, "HSE06-D3(BJ)": -0.61, "ωB97M-V": -0.53}, {"member": "amorphous TiO₂ with 4.1 OH per nm²", "note": "AcOH + OH* → C₂H₃O₂* + H₂O, up to 4.1 per nm².", "r²SCAN+rVV10": -0.78, "rev-vdW-DF2": -0.64, "optB88-vdW": -0.71, "HSE06-D3(BJ)": -0.73, "ωB97M-V": -0.76}, {"member": "amorphous WO₃ with 4.1 OH per nm² (a model of tungsten's native oxide)", "note": "AcOH + OH* → C₂H₃O₂* + H₂O, up to 3.4 per nm². Its own record lists a doubt.", "r²SCAN+rVV10": -0.18, "rev-vdW-DF2": -0.17, "optB88-vdW": -0.26, "HSE06-D3(BJ)": -0.12, "ωB97M-V": -0.18}, {"member": "bare C54-TiSi₂(001)", "note": "AcOH → C₂H₃O₂* + H*, up to 3.2 per nm².", "r²SCAN+rVV10": -2.67, "rev-vdW-DF2": -2.43, "optB88-vdW": -2.54, "RPBE": -1.09}, {"member": "bare Co(0001)", "note": "AcOH → C₂H₃O₂* + ½ H₂ (scission of its O–H bond), up to 6.8 per nm².", "r²SCAN+rVV10": -1.2, "rev-vdW-DF2": -0.88, "optB88-vdW": -0.98, "RPBE": -0.07}, {"member": "bare Cu(111)", "note": "AcOH → C₂H₃O₂* + ½ H₂ (scission of its O–H bond), up to 6.7 per nm².", "r²SCAN+rVV10": -0.81, "rev-vdW-DF2": -0.52, "optB88-vdW": -0.62, "RPBE": 0.19}, {"member": "bare Mo(110)", "note": "AcOH → C₂H₃O* + O* + ½ H₂ (scission of its O–H bond, in whose relaxed product other bonds changed too (C–O parted)), up to 3.9 per nm². Its own record lists a doubt.", "r²SCAN+rVV10": -3.98, "rev-vdW-DF2": -3.7, "optB88-vdW": -3.73, "RPBE": -2.46}, {"member": "bare Pt(111)", "note": "AcOH → C₂H₃O₂* + ½ H₂ (scission of its O–H bond), up to 7.2 per nm².", "r²SCAN+rVV10": -0.52, "rev-vdW-DF2": -0.28, "optB88-vdW": -0.34, "RPBE": 0.53}, {"member": "bare Ru(0001)", "note": "AcOH → C₂H₃O₂* + ½ H₂ (scission of its O–H bond), up to 7.6 per nm².", "r²SCAN+rVV10": -1.55, "rev-vdW-DF2": -1.35, "optB88-vdW": -1.44, "RPBE": -0.57}, {"member": "bare TiN(100)", "note": "AcOH → C₂H₃O₂* + ½ H₂ (scission of its O–H bond at the face's N), up to 5.6 per nm².", "r²SCAN+rVV10": -2.52, "rev-vdW-DF2": -2.22, "optB88-vdW": -2.38, "RPBE": -1.5}, {"member": "bare W(110)", "note": "AcOH → C₂H₃O₂* + ½ H₂ (scission of its O–H bond), up to 7.4 per nm².", "r²SCAN+rVV10": -2.27, "rev-vdW-DF2": -2.1, "optB88-vdW": -2.2, "RPBE": -1.33}, {"member": "bare cubic TaN(100), distorted", "note": "AcOH → C₂H₃O₂* + ½ H₂ (scission of its O–H bond on the face's metal atoms), up to 5.2 per nm². Its own record lists a doubt. Our TaN(100) has only three planes, which may be too few. ", "r²SCAN+rVV10": -3.33, "rev-vdW-DF2": -3.0, "optB88-vdW": -3.13, "RPBE": -2.18}, {"member": "hydroxylated monoclinic ZrO₂(-111), with 4.5 bridging OH per nm²", "note": "AcOH + OH* → C₂H₃O₂* + H₂O, up to 4.5 per nm².", "r²SCAN+rVV10": -1.11, "rev-vdW-DF2": -1.0, "optB88-vdW": -1.07, "HSE06-D3(BJ)": -1.19, "ωB97M-V": -1.16}, {"member": "methylated amorphous SiO₂ (a model of SiOCH), with 2.8 Si–CH₃ and 1.4 OH per nm²", "note": "AcOH + OH* → C₂H₃O₂* + H₂O, up to 0.7 per nm². Its own record lists a doubt.", "r²SCAN+rVV10": 0.01, "rev-vdW-DF2": 0.06, "optB88-vdW": -0.03, "HSE06-D3(BJ)": 0.01, "ωB97M-V": -0.04}, {"member": "wurtzite CoO(0001) with 5.7 bridging OH per nm² (a model of cobalt's native oxide)", "note": "AcOH + OH* → C₂H₃O₂* + H₂O, up to 5.7 per nm². On the cobalt oxide, rev-vdW-DF2 and optB88-vdW nearly close the slab's gap (to 0.1 and 0.2 eV, against 0.9 in r²SCAN+rVV10 and 2.6 in HSE06-D3(BJ)), so their values there deserve less trust. For two layers' loss by heat they put the products 0.4 to 1.1 eV (18 to 36%) below r²SCAN+rVV10's, where HSE06-D3(BJ) put them 0.3 eV above.", "r²SCAN+rVV10": -0.93, "rev-vdW-DF2": -0.84, "optB88-vdW": -0.92, "HSE06-D3(BJ)": -0.99}]}, {"quantity": "the mean energy of adding a molecule, up to the full layer, in eV", "methods_and_checks": [{"for": ["Cu₂O(100) with 5.6 bridging OH per nm² (a model of copper's native oxide)", "Si(100)-(2×1), with one H on each dimer atom", "amorphous Al₂O₃ with 7.2 OH per nm²", "amorphous HfO₂ with 6.7 OH per nm²", "amorphous MoO₃ with 4.1 OH per nm² (a model of molybdenum's native oxide)", "amorphous SiO₂ with 4.1 OH per nm²", "amorphous Si₃N₄ with 4.3 NH₂ and 4.3 NH per nm²", "amorphous Ta₂O₅ with 4.7 OH per nm²", "amorphous TiO₂ with 4.1 OH per nm²", "amorphous WO₃ with 4.1 OH per nm² (a model of tungsten's native oxide)", "hydroxylated monoclinic ZrO₂(-111), with 4.5 bridging OH per nm²", "methylated amorphous SiO₂ (a model of SiOCH), with 2.8 Si–CH₃ and 1.4 OH per nm²", "wurtzite CoO(0001) with 5.7 bridging OH per nm² (a model of cobalt's native oxide)"], "about": "Plane-wave PAW DFT on slabs in the DFT code, with no zero-point terms. Learned potentials proposed the packings, r²SCAN+rVV10 relaxed them, and any other method is a single point on those. Each energy is that of its own equation, and the full layer is by our own criterion. A lower packing may exist. This method's transition states missed our check against measurements: r²SCAN+rVV10 put 18 of 19, mostly of small molecules on silicon and metals, lower against the gas than experiments do, and was off by 0.38 eV on average (76% of their mean size, or 3.7 decades in a rate at 250 °C), and rev-vdW-DF2 by 0.30 eV (59%). A second check judged r²SCAN+rVV10's mean errors by pass marks that we fixed beforehand. Its measurements are mostly of small molecules, and its desorptions mostly of weakly bound ones, near 200 K. The 55 free-energy barriers to desorption from metals were 22% off, mostly too high, which passes, but is no better than guessing one value for all (rev-vdW-DF2 was 30% off, mostly too low, and misses). Without Au and Ag r²SCAN+rVV10's error is 32%, which would miss. The 31 on bare oxides and graphite were 18% off, which passes (rev-vdW-DF2 was 29% off, and misses). The 20 prefactors of desorption were 1.5 decades off, mostly too high, which only just passes, but is no better than guessing one value for all. The 16 free-energy barriers to a first reaction on metals were 26% off, mostly too low, which misses (rev-vdW-DF2 was 26% off, mostly too low, and misses). The 14 free-energy barriers to a layer's decomposition on metals were 51% off, mostly too high, which misses, and is no better than guessing one value for all (rev-vdW-DF2 was 50% off, and misses). The worst was four times too high, in a perfect layer that left its fragments no free site, and 3 more layers gave no value. The 10 chances that a precursor reacts at a collision were 4.2 decades off, too high in 8, which misses, and is no better than guessing one value for all (rev-vdW-DF2 was 4.0 decades off, too high in 8, and misses). About half of those references are our estimates from the dose that saturates a face, whereas the calculation is for its best site. The 12 chances that H₂ or CH₄ reacts at a collision with a metal were 1.6 decades off, too high in 12, which passes (rev-vdW-DF2 was 1.0 decades off, too high in 10, and passes). The 43 full layers' densities were 27% off, which misses. On metals the outcome was right for 42 of 43 molecules that react on heating, and 18 of 27 that leave whole, which misses. Another 5 of its slowest cases hadn't ended. No rate was checked for a precursor of Mo, Ru or Hf, on a native oxide, or for any precursor on a layer. These are calculated steps on ideal slabs, and no forecast of whether or where a film grows, even where the methods agree. A rule that we built on such steps called 22 of 50 published cases of selective deposition rightly (44%), where always saying “no selectivity” gets 25."}, {"for": ["a disordered RuO₂ layer on Ru(0001), with 3.8 OH per nm² (a model of ruthenium's native oxide)", "bare C54-TiSi₂(001)", "bare Cu(111)", "bare Mo(110)", "bare Pt(111)", "bare Ru(0001)", "bare TiN(100)", "bare W(110)", "bare cubic TaN(100), distorted"], "about": "Plane-wave PAW DFT on slabs in the DFT code, with no zero-point terms. Learned potentials proposed the packings, r²SCAN+rVV10 relaxed them, and any other method is a single point on those. Each energy is that of its own equation, and the full layer is by our own criterion. A lower packing may exist. This method's transition states missed our check against measurements: r²SCAN+rVV10 put 18 of 19, mostly of small molecules on silicon and metals, lower against the gas than experiments do, and was off by 0.38 eV on average (76% of their mean size, or 3.7 decades in a rate at 250 °C), and rev-vdW-DF2 by 0.30 eV (59%). A second check judged r²SCAN+rVV10's mean errors by pass marks that we fixed beforehand. Its measurements are mostly of small molecules, and its desorptions mostly of weakly bound ones, near 200 K. The 55 free-energy barriers to desorption from metals were 22% off, mostly too high, which passes, but is no better than guessing one value for all (rev-vdW-DF2 was 30% off, mostly too low, and misses). Without Au and Ag r²SCAN+rVV10's error is 32%, which would miss. The 31 on bare oxides and graphite were 18% off, which passes (rev-vdW-DF2 was 29% off, and misses). The 20 prefactors of desorption were 1.5 decades off, mostly too high, which only just passes, but is no better than guessing one value for all. The 16 free-energy barriers to a first reaction on metals were 26% off, mostly too low, which misses (rev-vdW-DF2 was 26% off, mostly too low, and misses). The 14 free-energy barriers to a layer's decomposition on metals were 51% off, mostly too high, which misses, and is no better than guessing one value for all (rev-vdW-DF2 was 50% off, and misses). The worst was four times too high, in a perfect layer that left its fragments no free site, and 3 more layers gave no value. The 10 chances that a precursor reacts at a collision were 4.2 decades off, too high in 8, which misses, and is no better than guessing one value for all (rev-vdW-DF2 was 4.0 decades off, too high in 8, and misses). About half of those references are our estimates from the dose that saturates a face, whereas the calculation is for its best site. The 12 chances that H₂ or CH₄ reacts at a collision with a metal were 1.6 decades off, too high in 12, which passes (rev-vdW-DF2 was 1.0 decades off, too high in 10, and passes). The 43 full layers' densities were 27% off, which misses. On metals the outcome was right for 42 of 43 molecules that react on heating, and 18 of 27 that leave whole, which misses. Another 5 of its slowest cases hadn't ended. No rate was checked for a precursor of Mo, Ru or Hf, on a native oxide, or for any precursor on a layer. The agreement is also counted without RPBE, for lack of a dispersion term. These are calculated steps on ideal slabs, and no forecast of whether or where a film grows, even where the methods agree. A rule that we built on such steps called 22 of 50 published cases of selective deposition rightly (44%), where always saying “no selectivity” gets 25."}, {"for": ["bare Co(0001)"], "about": "Plane-wave PAW DFT on slabs in the DFT code, with no zero-point terms. Learned potentials proposed the packings, r²SCAN+rVV10 relaxed them, and any other method is a single point on those. Each energy is that of its own equation, and the full layer is by our own criterion. A lower packing may exist. This method's transition states missed our check against measurements: r²SCAN+rVV10 put 18 of 19, mostly of small molecules on silicon and metals, lower against the gas than experiments do, and was off by 0.38 eV on average (76% of their mean size, or 3.7 decades in a rate at 250 °C), and rev-vdW-DF2 by 0.30 eV (59%). A second check judged r²SCAN+rVV10's mean errors by pass marks that we fixed beforehand. Its measurements are mostly of small molecules, and its desorptions mostly of weakly bound ones, near 200 K. The 55 free-energy barriers to desorption from metals were 22% off, mostly too high, which passes, but is no better than guessing one value for all (rev-vdW-DF2 was 30% off, mostly too low, and misses). Without Au and Ag r²SCAN+rVV10's error is 32%, which would miss. The 31 on bare oxides and graphite were 18% off, which passes (rev-vdW-DF2 was 29% off, and misses). The 20 prefactors of desorption were 1.5 decades off, mostly too high, which only just passes, but is no better than guessing one value for all. The 16 free-energy barriers to a first reaction on metals were 26% off, mostly too low, which misses (rev-vdW-DF2 was 26% off, mostly too low, and misses). The 14 free-energy barriers to a layer's decomposition on metals were 51% off, mostly too high, which misses, and is no better than guessing one value for all (rev-vdW-DF2 was 50% off, and misses). The worst was four times too high, in a perfect layer that left its fragments no free site, and 3 more layers gave no value. The 10 chances that a precursor reacts at a collision were 4.2 decades off, too high in 8, which misses, and is no better than guessing one value for all (rev-vdW-DF2 was 4.0 decades off, too high in 8, and misses). About half of those references are our estimates from the dose that saturates a face, whereas the calculation is for its best site. The 12 chances that H₂ or CH₄ reacts at a collision with a metal were 1.6 decades off, too high in 12, which passes (rev-vdW-DF2 was 1.0 decades off, too high in 10, and passes). The 43 full layers' densities were 27% off, which misses. On metals the outcome was right for 42 of 43 molecules that react on heating, and 18 of 27 that leave whole, which misses. Another 5 of its slowest cases hadn't ended. No rate was checked for a precursor of Mo, Ru or Hf, on a native oxide, or for any precursor on a layer. These are calculated steps on ideal slabs, and no forecast of whether or where a film grows, even where the methods agree. A rule that we built on such steps called 22 of 50 published cases of selective deposition rightly (44%), where always saying “no selectivity” gets 25."}], "members": [{"member": "Cu₂O(100) with 5.6 bridging OH per nm² (a model of copper's native oxide)", "note": "AcOH + OH* → C₂H₃O₂* + H₂O, up to 5.6 per nm².", "r²SCAN+rVV10": -0.23, "rev-vdW-DF2": -0.16, "optB88-vdW": -0.26, "HSE06-D3(BJ)": -0.22}, {"member": "Si(100)-(2×1), with one H on each dimer atom", "note": "AcOH + H* → C₂H₃O₂* + H₂, up to 6.8 per nm². Its own record lists a doubt. Our H-terminated Si(100) is taken to keep all its H, but a dimer's loss of H₂ costs only 2.2 eV on average in r²SCAN+rVV10. So a hot face has some bare dimers, whose reactions are left out, and can outweigh those that are given.", "r²SCAN+rVV10": -0.75, "rev-vdW-DF2": -0.71, "optB88-vdW": -0.88, "HSE06-D3(BJ)": -0.6, "ωB97M-V": -0.77}, {"member": "a disordered RuO₂ layer on Ru(0001), with 3.8 OH per nm² (a model of ruthenium's native oxide)", "note": "AcOH + OH* → C₂H₃O₂* + H₂O, up to 3.8 per nm². Its own record lists a doubt.", "r²SCAN+rVV10": -0.5, "rev-vdW-DF2": -0.37, "optB88-vdW": -0.47, "RPBE": 0.14}, {"member": "amorphous Al₂O₃ with 7.2 OH per nm²", "note": "AcOH + OH* → C₂H₃O₂* + H₂O, up to 5.4 per nm². Its own record lists a doubt.", "r²SCAN+rVV10": -0.39, "rev-vdW-DF2": -0.33, "optB88-vdW": -0.44, "HSE06-D3(BJ)": -0.38, "ωB97M-V": -0.44}, {"member": "amorphous MoO₃ with 4.1 OH per nm² (a model of molybdenum's native oxide)", "note": "AcOH + OH* → C₂H₃O₂* + H₂O, up to 4.1 per nm². Its own record lists a doubt.", "r²SCAN+rVV10": 0.13, "rev-vdW-DF2": 0.2, "optB88-vdW": 0.09, "HSE06-D3(BJ)": 0.26, "ωB97M-V": 0.15}, {"member": "amorphous SiO₂ with 4.1 OH per nm²", "note": "AcOH + OH* → C₂H₃O₂* + H₂O, up to 3.4 per nm².", "r²SCAN+rVV10": 0.09, "rev-vdW-DF2": 0.12, "optB88-vdW": 0.01, "HSE06-D3(BJ)": 0.08, "ωB97M-V": 0.03}, {"member": "amorphous Si₃N₄ with 4.3 NH₂ and 4.3 NH per nm²", "note": "AcOH + NH₂* → C₂H₃O₂* + NH₃, up to 4.3 per nm².", "r²SCAN+rVV10": -0.56, "rev-vdW-DF2": -0.49, "optB88-vdW": -0.6, "HSE06-D3(BJ)": -0.51, "ωB97M-V": -0.59}, {"member": "amorphous Ta₂O₅ with 4.7 OH per nm²", "note": "AcOH + OH* → C₂H₃O₂* + H₂O, up to 3.9 per nm².", "r²SCAN+rVV10": -0.37, "rev-vdW-DF2": -0.33, "optB88-vdW": -0.42, "HSE06-D3(BJ)": -0.37, "ωB97M-V": -0.38}, {"member": "amorphous TiO₂ with 4.1 OH per nm²", "note": "AcOH + OH* → C₂H₃O₂* + H₂O, up to 4.1 per nm².", "r²SCAN+rVV10": -0.27, "rev-vdW-DF2": -0.18, "optB88-vdW": -0.28, "HSE06-D3(BJ)": -0.22, "ωB97M-V": -0.26}, {"member": "amorphous WO₃ with 4.1 OH per nm² (a model of tungsten's native oxide)", "note": "AcOH + OH* → C₂H₃O₂* + H₂O, up to 3.4 per nm². Its own record lists a doubt.", "r²SCAN+rVV10": 0.07, "rev-vdW-DF2": 0.1, "optB88-vdW": -0.01, "HSE06-D3(BJ)": 0.08, "ωB97M-V": 0.06}, {"member": "bare C54-TiSi₂(001)", "note": "AcOH → C₂H₃O₂* + H*, up to 3.2 per nm².", "r²SCAN+rVV10": -2.4, "rev-vdW-DF2": -2.21, "optB88-vdW": -2.31, "RPBE": -0.88}, {"member": "bare Co(0001)", "note": "AcOH → C₂H₃O₂* + ½ H₂ (scission of its O–H bond), up to 6.8 per nm².", "r²SCAN+rVV10": -1.17, "rev-vdW-DF2": -0.89, "optB88-vdW": -1.05, "RPBE": 0.24}, {"member": "bare Cu(111)", "note": "AcOH → C₂H₃O₂* + ½ H₂ (scission of its O–H bond), up to 6.7 per nm².", "r²SCAN+rVV10": -0.89, "rev-vdW-DF2": -0.56, "optB88-vdW": -0.72, "RPBE": 0.5}, {"member": "bare Mo(110)", "note": "AcOH → C₂H₃O* + O* + ½ H₂ (scission of its O–H bond, in whose relaxed product other bonds changed too (C–O parted)), up to 3.9 per nm². Its own record lists a doubt.", "r²SCAN+rVV10": -3.57, "rev-vdW-DF2": -3.28, "optB88-vdW": -3.33, "RPBE": -1.98}, {"member": "bare Pt(111)", "note": "AcOH → C₂H₃O₂* + ½ H₂ (scission of its O–H bond), up to 7.2 per nm².", "r²SCAN+rVV10": -0.52, "rev-vdW-DF2": -0.26, "optB88-vdW": -0.38, "RPBE": 0.93}, {"member": "bare Ru(0001)", "note": "AcOH → C₂H₃O₂* + ½ H₂ (scission of its O–H bond), up to 7.6 per nm².", "r²SCAN+rVV10": -1.67, "rev-vdW-DF2": -1.41, "optB88-vdW": -1.53, "RPBE": -0.14}, {"member": "bare TiN(100)", "note": "AcOH → C₂H₃O₂* + ½ H₂ (scission of its O–H bond at the face's N), up to 5.6 per nm².", "r²SCAN+rVV10": -2.55, "rev-vdW-DF2": -2.25, "optB88-vdW": -2.47, "RPBE": -1.32}, {"member": "bare W(110)", "note": "AcOH → C₂H₃O₂* + ½ H₂ (scission of its O–H bond), up to 7.4 per nm².", "r²SCAN+rVV10": -2.25, "rev-vdW-DF2": -2.04, "optB88-vdW": -2.19, "RPBE": -0.85}, {"member": "bare cubic TaN(100), distorted", "note": "AcOH → C₂H₃O₂* + ½ H₂ (scission of its O–H bond on the face's metal atoms), up to 5.2 per nm². Its own record lists a doubt. Our TaN(100) has only three planes, which may be too few. ", "r²SCAN+rVV10": -3.37, "rev-vdW-DF2": -3.06, "optB88-vdW": -3.24, "RPBE": -2.11}, {"member": "hydroxylated monoclinic ZrO₂(-111), with 4.5 bridging OH per nm²", "note": "AcOH + OH* → C₂H₃O₂* + H₂O, up to 4.5 per nm².", "r²SCAN+rVV10": -0.83, "rev-vdW-DF2": -0.72, "optB88-vdW": -0.82, "HSE06-D3(BJ)": -0.85, "ωB97M-V": -0.89}, {"member": "methylated amorphous SiO₂ (a model of SiOCH), with 2.8 Si–CH₃ and 1.4 OH per nm²", "note": "AcOH + OH* → C₂H₃O₂* + H₂O, up to 0.7 per nm². Its own record lists a doubt.", "r²SCAN+rVV10": 0.01, "rev-vdW-DF2": 0.06, "optB88-vdW": -0.03, "HSE06-D3(BJ)": 0.01, "ωB97M-V": -0.04}, {"member": "wurtzite CoO(0001) with 5.7 bridging OH per nm² (a model of cobalt's native oxide)", "note": "AcOH + OH* → C₂H₃O₂* + H₂O, up to 5.7 per nm². On the cobalt oxide, rev-vdW-DF2 and optB88-vdW nearly close the slab's gap (to 0.1 and 0.2 eV, against 0.9 in r²SCAN+rVV10 and 2.6 in HSE06-D3(BJ)), so their values there deserve less trust. For two layers' loss by heat they put the products 0.4 to 1.1 eV (18 to 36%) below r²SCAN+rVV10's, where HSE06-D3(BJ) put them 0.3 eV above.", "r²SCAN+rVV10": -0.97, "rev-vdW-DF2": -0.91, "optB88-vdW": -1.01, "HSE06-D3(BJ)": -0.99}]}]}